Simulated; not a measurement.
{"formula": "TbAuIn", "space_group": "P-62m", "property": "surface energy and work function", "of": {"face": "(1 1 -2 1)", "terminations": ["AuIn, with Tb at 0.50 Å beneath it as cut", "2 Au, with 2 Tb at 0.27 Å beneath it as cut"]}, "method": {"name": "r²SCAN on a slab", "program": "our DFT code", "known_error": "In our r²SCAN tests, work functions were 0.2 eV too low on average and up to 0.7 (37 faces of 16 crystals), and five elements' mean surface energies within 21% of measurement; compounds' are untested."}, "notes": ["The surface stress is rough: in our test on one face of a metal, it went from 0.8 to 1.9 N/m with the mesh and the thickness.", "The slab's two sides differ, so its energy and stress are their means, and any pair of numbers is in the order of the terminations.", "The slab is bare and stoichiometric. A learned potential (PET-OMat) chose its cut and starting positions, from which r²SCAN relaxed it, with its middle held. A reconstruction may have been missed, and no other thickness was tried.", "The values leave out spin–orbit coupling.", "The remaining notes are on the crystal's structure and ground state.", "Tb is calculated as trivalent, with its 4f electrons held in the core, so their moment and levels are left out. Its PAW file is pslibrary's, regenerated with an added f projector that was set by agreement with VASP.", "The ground state's values with spin–orbit coupling are our DFT code's without it, plus the changes that VASP finds in r²SCAN, since our DFT code can't add it with our PAW files that hold 4f electrons in the core."], "caution": "The crystal's structure or ground state is in some doubt; see the notes after the results.", "values": {"mean_surface_energy_J_per_m2": 1.1, "work_function_eV": [4.12, 3.6], "mean_tensile_surface_stress_averaged_over_directions_N_per_m": 1.3, "outer_atoms_move_out_from_slab_middle_A": [{"Au": -0.09, "In": -0.01}, {"Au": -0.23}]}, "structure": {"cell": {"a": 7.758, "c": 3.938}, "sites": [["Tb", "3f", 0.4038, 0, 0], ["Au", "1a", 0, 0, 0], ["Au", "2d", "1/3", "2/3", 0.5], ["In", "3g", 0.7386, 0, 0.5]], "relaxed_in": "r²SCAN", "starting_structure": "a measured one from the Crystallography Open Database", "slab": {"atoms": 36, "thickness_A": 11.1, "surface_cell": {"a": 8.7, "b": 8.7, "gamma": 101.1}}}, "ground_state": {"method": "r²SCAN", "program": "our DFT code", "energy_above_hull_meV_per_atom": 0, "magnetic_order_without_4f_moments": "none"}, "notes_on_the_results": {"notes": ["The cut breaks 12.1 Tb–In (3.26 to 3.38 Å), 9.4 Tb–Au (3.07 to 3.13 Å) and 6.7 Au–In (2.83 to 2.91 Å) bonds per nm², for the two new faces together.", "The remaining notes are on the crystal's structure and ground state.", "Learned potentials relaxed some other structures of this formula and put them higher, and DFT didn't calculate them, so one may still be lower."]}, "run_times": {"this_property": ["The learned potential PET-OMat, first guess at the structure, which DFT may not use (9 atoms): 9 s on 4 vCPUs (AMD EPYC).", "The learned potential PET-OMat, screening and relaxations of candidate slabs, 3 runs (at most 112 atoms): from 26 s (1 face) to 3.8 min (11 faces) on 16 vCPUs, summing to 4.8 min.", "Our DFT code, r²SCAN relaxation in a fixed cell, 4 runs (cell with vacuum): from 29 s (27 atoms, 25 k-points, 5 steps) to 87 s (36 atoms, 30 k-points, 6 steps) on 16 vCPUs (AMD EPYC), summing to 4.0 min.", "Our DFT code, r²SCAN single point, 5 runs: from 33 s (27 atoms, 49 k-points, cell with vacuum) to 88 s (36 atoms, 49 k-points, cell with vacuum) on 16 vCPUs (AMD EPYC), summing to 5.0 min.", "Our DFT code, r²SCAN single point, 3 runs (9 atoms): from 37 s (833 k-points) to 2.6 min (1,176 k-points) on 4 vCPUs (AMD EPYC), summing to 5.4 min.", "Together these used 4.0 vCPU-hours.", "These runs were for 4 cuts of its faces together."]}}